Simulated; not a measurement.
{"material": "CuAu(101) on TiO₂(101) (rutile structure)", "family": "metal films on oxides and halides", "design": {"metal": "CuAu(101)", "substrate": "TiO2(101)"}, "interface": "CuAu(101) on TiO₂(101) (rutile structure)", "metal_structure": "L1₀", "model": "A clean film on a clean face, at 0 K. It is strained to a common cell with at least six of its atoms to a layer, and never to a smaller one or a multiple of that, even where the two lattices match, so it usually meets the face at many different sites. The work of adhesion is the work to part them, or twice the metal's surface energy if that is less. The contact angle follows from it by the Young–Dupré equation.", "method": "r²SCAN+rVV10 with PAW at 450 eV, in the DFT code. The learned potential PET-MAD searched for the face's reconstruction and the film's placing, and DFT relaxed the lowest that it found, with the ceramic's lower half held and the film's outer layers rigid. There is no dipole correction. Each material's crystal and surface energy, and an insulator's band edges, were calculated once beforehand, and aren't among this design's timed runs.", "check_against_measurements": {"summary": "The work of adhesion was compared with published wetting, mostly read at second hand (Harding 1970, Ogino 1973, Li 1992, Gladkikh 2015, and others). Nearly all is of liquid drops, whose works were divided by 0.78, the median ratio of the liquids' measured tensions to the calculated surface energies. On 46 pairs, changes were 0.73 J/m² off, against 0.84 for predicting none, but changes of substrate alone were no better than predicting none, and Fe, Co and Ni on silica came out about 1 J/m² too low. So the least change is supported only for a change of metal. A single contact angle, fitted to all pairs, does better, at 0.60. Pairs that reacted in the laboratory were left out, though some are allowed here, such as Ti on MgO. The angle was not scored, and the height and the barrier are unchecked. Three pairs that were found later, on Y₂O₃ and BaTiO₃, were missed by 0.4 to 0.6 J/m², and leave those figures nearly as they are. Only 16 of the listed crystals were compared, so the rest are unchecked, as are films of Sb, Bi and compounds.", "properties": {"work of adhesion": {"bar": "missed, with an error in a change of 0.73 J/m² where at most 0.45 was allowed, and 73% of signs right where 80% were needed", "least_change_taken_as_resolved": "0.8 J/m²"}}, "failed": {"a work of adhesion's change between two substrates": "an error in a change of 0.68 J/m², against a bar of 0.45 and 0.60 for predicting no change"}}, "warnings": ["A barrier below about 1 eV may be no barrier at all, since r²SCAN's Fermi level stops near its own conduction edge, which lies up to 0.8 eV below HSE06's.", "There is no Hubbard U, and no spin unless the metal is a magnet, so electrons that pass to the oxide's cations are poorly described.", "The film is perfectly ordered, and none of its elements is let gather at a face. Its contact angle is only formal."], "work_of_adhesion_J_per_m2": 0.87, "work_to_part_J_per_m2": 0.87, "work_to_part_before_sides_relax_J_per_m2": 1.03, "work_to_part_by_PET_MAD_J_per_m2": 0.46, "given_back_as_sides_relax_J_per_m2": {"film": 0.05, "ceramic": 0.11}, "contact_angle_degrees": 112, "metal_surface_energy_J_per_m2": 1.41, "ceramic_surface_energy_mean_of_both_faces_J_per_m2": 1.44, "first_layer_above_highest_ceramic_atom_angstrom": 2.12, "first_layer_to_nearest_ceramic_atom": {"Au–O": {"least_angstrom": 2.38, "mean_angstrom": 2.86, "film_atoms": 4, "film_atoms_near_the_least": 2, "near_means_within_angstrom": 0.35}, "Au–Ti": {"least_angstrom": 3.18, "mean_angstrom": 3.36, "film_atoms": 4, "film_atoms_near_the_least": 4, "near_means_within_angstrom": 0.35}, "Cu–O": {"least_angstrom": 1.99, "mean_angstrom": 2.67, "film_atoms": 4, "film_atoms_near_the_least": 2, "near_means_within_angstrom": 0.35}, "Cu–Ti": {"least_angstrom": 3.29, "mean_angstrom": 3.31, "film_atoms": 4, "film_atoms_near_the_least": 4, "near_means_within_angstrom": 0.35}}, "in_the_top_angstrom_of_a_cell_of_the_bare_face": "2 O and 2 Ti", "area_angstrom2": 50.0, "film_principal_strains": [0.0348, -0.0646], "angle_as_laid_between_film_shortest_in_plane_bond_and_face_shortest_repeat_degrees": 30.7, "k_mesh": [5, 3, 1], "electron_barrier_with_HSE06_edges_eV": 0.51, "ceramic_HSE06_gap_on_its_mesh_eV": 3.39, "barrier_range_over_the_middle_atoms_eV": 0.37, "barrier_definition": "The bulk's HSE06 conduction edge, lined up on the electrostatic potential at the slab's middle atoms, less the slab's r²SCAN+rVV10 Fermi level. The range is the span of those atoms' line-ups. That span is between single sites of a thin, relaxed slab, and isn't the mean's error. In 173 test designs the innermost atoms alone moved the mean by at most about 0.25 eV.", "bulk_HSE06_and_r2SCAN_edges_seconds_on_16_CPUs": 7, "crystals": ["CuAu is indexed in P4/mmm, with a = 2.845 Å, c = 3.533 Å, as DFT relaxed it. It started from the Crystallography Open Database's entry 9004223, which PET-MAD relaxed first."], "structure_relaxed_by_PET_MAD": {"cell_angstrom": [[-5.452, 0.0, 0.0], [0.0, -9.167, 0.0], [0.0, 0.0, 28.983]], "elements": ["O", "O", "O", "O", "Ti", "Ti", "Ti", "Ti", "O", "O", "O", "O", "O", "O", "O", "O", "Ti", "Ti", "Ti", "Ti", "O", "O", "O", "O", "O", "O", "O", "O", "Ti", "Ti", "Ti", "Ti", "O", "O", "O", "O", "O", "O", "O", "O", "Ti", "Ti", "Ti", "Ti", "O", "O", "O", "O", "Cu", "Cu", "Cu", "Cu", "Au", "Au", "Au", "Au", "Cu", "Cu", "Cu", "Cu", "Au", "Au", "Au", "Au", "Cu", "Cu", "Cu", "Cu", "Au", "Au", "Au", "Au", "Cu", "Cu", "Cu", "Cu", "Au", "Au", "Au", "Au"], "positions_angstrom": [[-4.374, -1.323, 5.5], [-4.374, -5.907, 5.5], [-1.648, -0.968, 5.5], [-1.648, -5.552, 5.5], [-3.099, -4.825, 6.308], [-3.099, -0.242, 6.308], [-0.374, -2.05, 6.308], [-0.374, -6.633, 6.308], [-2.025, -3.198, 6.947], [-2.025, -7.781, 6.947], [-4.751, -3.677, 6.947], [-4.751, -8.261, 6.947], [-0.508, -1.374, 7.987], [-0.508, -5.957, 7.987], [-3.234, -0.918, 7.987], [-3.234, -5.501, 7.987], [-4.836, -4.426, 8.648], [-4.836, -9.01, 8.648], [-2.11, -2.449, 8.649], [-2.11, -7.032, 8.649], [-3.622, -3.189, 9.462], [-3.622, -7.772, 9.462], [-0.896, -3.686, 9.462], [-0.896, -8.27, 9.462], [-2.094, -1.413, 10.458], [-2.091, -5.978, 10.459], [-4.816, -0.889, 10.45], [-4.82, -5.47, 10.465], [-0.884, -4.71, 11.235], [-0.885, -0.159, 11.228], [-3.615, -2.151, 11.243], [-3.605, -6.728, 11.213], [-5.242, -3.172, 11.914], [-5.202, -7.808, 11.944], [-2.491, -3.666, 11.965], [-2.502, -8.271, 11.889], [-3.748, -1.369, 12.977], [-3.659, -5.999, 12.964], [-1.03, -0.911, 12.972], [-0.926, -5.467, 12.969], [-2.633, -4.432, 13.608], [-2.665, -8.959, 13.547], [-5.395, -2.474, 13.586], [-5.351, -7.05, 13.571], [-1.348, -3.27, 14.506], [-1.358, -7.834, 14.322], [-4.095, -3.641, 14.32], [-4.06, -8.163, 14.506], [-5.41, -5.708, 16.744], [-6.757, -12.563, 16.529], [-4.029, -7.993, 16.516], [-8.151, -10.284, 16.753], [-6.733, -7.982, 16.774], [-8.103, -5.688, 16.676], [-5.394, -10.286, 16.689], [-4.007, -12.56, 16.775], [-7.072, -6.628, 18.996], [-8.436, -13.502, 18.995], [-5.712, -8.912, 18.995], [-4.35, -11.211, 18.993], [-4.334, -6.628, 18.955], [-5.727, -13.499, 18.962], [-8.449, -8.913, 18.965], [-7.066, -11.213, 18.973], [-4.59, -5.225, 21.267], [-5.952, -12.1, 21.267], [-8.678, -7.517, 21.267], [-7.315, -9.809, 21.267], [-5.952, -7.517, 21.267], [-7.315, -5.225, 21.267], [-4.59, -9.809, 21.267], [-8.678, -12.1, 21.267], [-6.198, -6.127, 23.483], [-7.561, -13.002, 23.483], [-4.835, -8.419, 23.483], [-8.924, -10.71, 23.483], [-8.924, -6.127, 23.483], [-4.835, -13.002, 23.483], [-7.561, -8.419, 23.483], [-6.198, -10.71, 23.483]]}, "structure_relaxed_by_DFT": {"cell_angstrom": [[-5.452, 0.0, 0.0], [0.0, -9.167, 0.0], [0.0, 0.0, 28.983]], "elements": ["O", "O", "O", "O", "Ti", "Ti", "Ti", "Ti", "O", "O", "O", "O", "O", "O", "O", "O", "Ti", "Ti", "Ti", "Ti", "O", "O", "O", "O", "O", "O", "O", "O", "Ti", "Ti", "Ti", "Ti", "O", "O", "O", "O", "O", "O", "O", "O", "Ti", "Ti", "Ti", "Ti", "O", "O", "O", "O", "Cu", "Cu", "Cu", "Cu", "Au", "Au", "Au", "Au", "Cu", "Cu", "Cu", "Cu", "Au", "Au", "Au", "Au", "Cu", "Cu", "Cu", "Cu", "Au", "Au", "Au", "Au", "Cu", "Cu", "Cu", "Cu", "Au", "Au", "Au", "Au"], "positions_angstrom": [[-4.374, -1.323, 5.5], [-4.374, -5.907, 5.5], [-1.648, -0.968, 5.5], [-1.648, -5.552, 5.5], [-3.099, -4.825, 6.308], [-3.099, -0.242, 6.308], [-0.374, -2.05, 6.308], [-0.374, -6.633, 6.308], [-2.025, -3.198, 6.947], [-2.025, -7.781, 6.947], [-4.751, -3.677, 6.947], [-4.751, -8.261, 6.947], [-0.508, -1.374, 7.987], [-0.508, -5.957, 7.987], [-3.234, -0.918, 7.987], [-3.234, -5.501, 7.987], [-4.836, -4.426, 8.648], [-4.836, -9.01, 8.648], [-2.11, -2.449, 8.649], [-2.11, -7.032, 8.649], [-3.622, -3.189, 9.462], [-3.622, -7.772, 9.462], [-0.896, -3.686, 9.462], [-0.896, -8.27, 9.462], [-2.09, -1.42, 10.425], [-2.088, -5.983, 10.426], [-4.81, -0.885, 10.419], [-4.82, -5.461, 10.432], [-0.907, -4.691, 11.238], [-0.896, -0.15, 11.212], [-3.626, -2.178, 11.243], [-3.626, -6.731, 11.209], [-5.238, -3.161, 11.906], [-5.203, -7.796, 11.929], [-2.49, -3.678, 11.954], [-2.5, -8.277, 11.876], [-3.728, -1.364, 12.947], [-3.644, -5.993, 12.93], [-1.014, -0.918, 12.934], [-0.913, -5.47, 12.945], [-2.632, -4.458, 13.638], [-2.667, -8.984, 13.543], [-5.397, -2.435, 13.602], [-5.351, -7.031, 13.578], [-1.352, -3.256, 14.456], [-1.338, -7.857, 14.286], [-4.098, -3.645, 14.282], [-4.043, -8.151, 14.456], [-5.408, -5.704, 16.613], [-6.756, -12.545, 16.443], [-4.029, -7.966, 16.436], [-8.139, -10.277, 16.62], [-6.735, -7.979, 16.661], [-8.087, -5.67, 16.574], [-5.371, -10.272, 16.571], [-4.009, -12.554, 16.667], [-7.11, -6.656, 18.883], [-8.481, -13.529, 18.883], [-5.757, -8.945, 18.878], [-4.39, -11.236, 18.877], [-4.367, -6.65, 18.819], [-5.758, -13.519, 18.827], [-8.482, -8.933, 18.83], [-7.101, -11.235, 18.833], [-4.578, -5.229, 21.1], [-5.94, -12.104, 21.1], [-8.666, -7.52, 21.1], [-7.303, -9.812, 21.1], [-5.94, -7.521, 21.1], [-7.303, -5.229, 21.1], [-4.578, -9.812, 21.1], [-8.666, -12.104, 21.1], [-6.186, -6.13, 23.316], [-7.549, -13.006, 23.316], [-4.823, -8.422, 23.316], [-8.912, -10.714, 23.316], [-8.912, -6.13, 23.316], [-4.823, -13.006, 23.316], [-7.549, -8.422, 23.316], [-6.186, -10.714, 23.316]]}, "run_times": ["search of a film's placings with PET-MAD (80 atoms): 73 s on 16 vCPUs (AMD EPYC).", "r²SCAN+rVV10 relaxation of a slab, 5 runs (32 to 80 atoms): 67 to 280 s each on 16 vCPUs (AMD EPYC, Intel Xeon).", "r²SCAN+rVV10 levels of a slab (80 atoms): 66 s on 16 vCPUs (AMD EPYC)."]}